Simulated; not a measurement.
{"material": "amorphous La₀.₆Ba₀.₄O₁.₃ on Ge", "family": "amorphous insulators on silicon, germanium and other cubic channels", "design": {"channel": "Ge", "host": "La", "guest": "Ba", "share": 0.4, "nitrogen": 0}, "what": "one periodic stack of amorphous La₀.₆Ba₀.₄O₁.₃ and Ge(001), with two interfaces", "formula": "Ba19La28Ge88O77", "method": "A stack is periodic, with two abrupt interfaces on Ge(001), and has no native oxide, interlayer, hydrogen or fixed charge. The insulator has just enough extra anions to take the electrons of the faces' cut bonds. The insulator was melted and quenched between the faces by the learned potential PET-MAD, with every mass set to 25 u, under restraints that keep the channel whole, its back bonds free of anions, the anions apart and the film unpolarised. Then r²SCAN relaxed it for up to about eight steps at one k-point, with the channel's inner planes held, and lined up the two sides by the potentials at their atoms. The insulator's edges are medians over 6 cells of the glass alone, which PET-MAD quenched and r²SCAN relaxed. They are from PBE0 with 1/ε∞ of exact exchange, in one snapshot of PET-MAD's zero-point and 300 K vibrations. The channel's edges are HSE06's at r²SCAN's lattice, with the valence edge raised as spin–orbit coupling raises r²SCAN's. The code is our DFT code, but for the channel's lattice and spin–orbit shift and the glass's ε∞, which are VASP's.", "check_against_measurements": {"summary": "This method failed its check, against internal photoemission from one group on 12 channels and photoemission from seven groups on silicon. Between channels, a change in the insulator's conduction edge over the channel's valence edge was 0.68 eV off (root mean square), where 0.5 was allowed and predicting no change gives 0.70. A change of insulator was 0.69 eV off for electrons, against 0.64, and 0.87 for holes, against 0.92. Without silica, both were about twice as far off as predicting no change. Against internal photoemission, the conduction edges of insulators other than silica lay 0.5 eV too low on silicon, on average, and 0.5 eV too high on germanium. Barriers for holes were 0.7 eV too high on average, and Al₂O₃'s and HfO₂'s on silicon 0.9 to 2.3 eV too high. Nine of the alloy channels weren't compared, SiGe among them. The channel's gap, which the barrier for electrons subtracts, is unchecked, as are the density, the permittivity and the bonds.", "properties": {}}, "caveats": ["The potential feels no long-range field, and it sets where the ions near the interface end up, and so the interface's dipole. Melting eight pairs again in r²SCAN moved their mean barriers by up to 0.7 eV, and the standard errors leave that out.", "A stack has a gap if r²SCAN gives it over 0.3 eV at its one k-point. The others are averaged in, and the mean is unsound if they are the majority.", "By our own rule, a cell is partly crystallised if its cations' strongest Bragg peak is over half a perfect crystal's. Glassy ones have 0.15 to 0.4 of it, and some lie between.", "The hybrid's gaps of these glasses can miss those of real films by about 2 eV either way. Silica's is 9.9 eV against a measured 8.9 (Afanas'ev and Stesmans, 2000)."], "against_photoemission": "This very pair wasn't compared. In the check's Hf₂La₂O₇ on Ge, the insulator's conduction edge over the channel's valence edge is 0.71 eV above one group's measured value, and the barrier for holes is 0.65 eV below what follows from that group's gap of the insulator. This design may miss by another amount.", "this_stack": {"electron_barrier_ev": 2.546, "hole_barrier_ev": 1.346, "r2scan_gap_at_one_k_point_ev": 0.321}, "mean_of_all_stacks": {"electron_barrier_ev": 2.365, "hole_barrier_ev": 1.526, "percent_with_a_gap": 50.0}, "partly_crystallised": false, "strongest_bragg_peak_of_the_cations": 0.331, "mean_atom_of_the_channel_faces": {"bonds_to_insulator_anions": 1.812, "bonds_to_insulator_cations": 0.0, "bonds_along_the_face": 0.25, "share_with_under_four_bonds": 0.0}, "largest_force_left_ev_angstrom": 1.918, "quench_ps": 13.8, "structure_from_learned_potential": {"lattice_angstrom": [[11.361, 0.0, 0.0], [0.0, 11.361, 0.0], [0.0, 0.0, 35.616]], "sites_fractional": [["Ge", 0.9587, 0.961, 0.3981], ["Ge", 0.2747, 0.2651, 0.3982], ["Ge", 0.0277, 0.5189, 0.4049], ["Ge", 0.2392, 0.7359, 0.4038], ["Ge", 0.5336, 0.0233, 0.4003], ["Ge", 0.7381, 0.2396, 0.4036], ["Ge", 0.4933, 0.4815, 0.3996], ["Ge", 0.7999, 0.7924, 0.4002], ["Ge", 0.1303, 0.3796, 0.3611], ["Ge", 0.3862, 0.1249, 0.3595], ["Ge", 0.1258, 0.8748, 0.3621], ["Ge", 0.3777, 0.6258, 0.3618], ["Ge", 0.6311, 0.3719, 0.3597], ["Ge", 0.8733, 0.1249, 0.3611], ["Ge", 0.6383, 0.8775, 0.3608], ["Ge", 0.8843, 0.6277, 0.3628], ["Ge", 0.0016, 0.2516, 0.3217], ["Ge", 0.252, 0.0011, 0.3215], ["Ge", 0.0043, 0.7503, 0.32], ["Ge", 0.2525, 0.5036, 0.32], ["Ge", 0.5035, 0.2522, 0.3189], ["Ge", 0.7524, 0.0038, 0.3188], ["Ge", 0.5036, 0.7527, 0.3218], ["Ge", 0.7545, 0.5037, 0.3216], ["Ge", 0.125, 0.125, 0.2791], ["Ge", 0.375, 0.375, 0.2791], ["Ge", 0.125, 0.625, 0.2791], ["Ge", 0.375, 0.875, 0.2791], ["Ge", 0.625, 0.125, 0.2791], ["Ge", 0.875, 0.375, 0.2791], ["Ge", 0.625, 0.625, 0.2791], ["Ge", 0.875, 0.875, 0.2791], ["Ge", 0.0, 0.0, 0.2392], ["Ge", 0.25, 0.25, 0.2392], ["Ge", 0.0, 0.5, 0.2392], ["Ge", 0.25, 0.75, 0.2392], ["Ge", 0.5, 0.0, 0.2392], ["Ge", 0.75, 0.25, 0.2392], ["Ge", 0.5, 0.5, 0.2392], ["Ge", 0.75, 0.75, 0.2392], ["Ge", 0.125, 0.375, 0.1994], ["Ge", 0.375, 0.125, 0.1994], ["Ge", 0.125, 0.875, 0.1994], ["Ge", 0.375, 0.625, 0.1994], ["Ge", 0.625, 0.375, 0.1994], ["Ge", 0.875, 0.125, 0.1994], ["Ge", 0.625, 0.875, 0.1994], ["Ge", 0.875, 0.625, 0.1994], ["Ge", 0.0, 0.25, 0.1595], ["Ge", 0.25, 0.0, 0.1595], ["Ge", 0.0, 0.75, 0.1595], ["Ge", 0.25, 0.5, 0.1595], ["Ge", 0.5, 0.25, 0.1595], ["Ge", 0.75, 0.0, 0.1595], ["Ge", 0.5, 0.75, 0.1595], ["Ge", 0.75, 0.5, 0.1595], ["Ge", 0.125, 0.125, 0.1196], ["Ge", 0.375, 0.375, 0.1196], ["Ge", 0.125, 0.625, 0.1196], ["Ge", 0.375, 0.875, 0.1196], ["Ge", 0.625, 0.125, 0.1196], ["Ge", 0.875, 0.375, 0.1196], ["Ge", 0.625, 0.625, 0.1196], ["Ge", 0.875, 0.875, 0.1196], ["Ge", 0.0043, 0.9942, 0.0769], ["Ge", 0.2512, 0.2501, 0.0769], ["Ge", 0.0057, 0.4936, 0.0804], ["Ge", 0.2499, 0.7497, 0.0797], ["Ge", 0.4976, 0.0025, 0.0798], ["Ge", 0.7543, 0.2474, 0.0806], ["Ge", 0.5022, 0.4963, 0.0782], ["Ge", 0.7514, 0.7495, 0.0784], ["Ge", 0.1418, 0.3918, 0.0376], ["Ge", 0.384, 0.1268, 0.0356], ["Ge", 0.1348, 0.8695, 0.0355], ["Ge", 0.3721, 0.6244, 0.0403], ["Ge", 0.6325, 0.3682, 0.0391], ["Ge", 0.8757, 0.1239, 0.0392], ["Ge", 0.6268, 0.8833, 0.0407], ["Ge", 0.8805, 0.6178, 0.0414], ["Ge", 0.9925, 0.2711, 0.0042], ["Ge", 0.2785, 0.9816, 0.9942], ["Ge", 0.022, 0.715, 0.9998], ["Ge", 0.259, 0.5395, 0.9868], ["Ge", 0.5581, 0.2073, 0.9986], ["Ge", 0.7165, 0.0358, 0.0001], ["Ge", 0.483, 0.7714, 0.0035], ["Ge", 0.7764, 0.4785, 0.9995], ["La", 0.7674, 0.8786, 0.621], ["La", 0.5098, 0.8209, 0.6841], ["O", 0.4174, 0.3721, 0.7188], ["O", 0.9769, 0.1112, 0.5327], ["Ba", 0.9349, 0.5663, 0.7608], ["Ba", 0.1481, 0.7304, 0.6416], ["O", 0.4436, 0.5828, 0.783], ["O", 0.3922, 0.8783, 0.9786], ["O", 0.7629, 0.7538, 0.4468], ["O", 0.7975, 0.3022, 0.4432], ["La", 0.0085, 0.0963, 0.6718], ["O", 0.1234, 0.1248, 0.6188], ["O", 0.9224, 0.7971, 0.7762], ["O", 0.4898, 0.0369, 0.6899], ["O", 0.2089, 0.1169, 0.7006], ["La", 0.5544, 0.0946, 0.7489], ["La", 0.823, 0.9092, 0.7277], ["O", 0.31, 0.4008, 0.9706], ["O", 0.1075, 0.5916, 0.981], ["La", 0.0642, 0.3591, 0.8349], ["O", 0.177, 0.408, 0.8907], ["O", 0.9525, 0.5895, 0.6433], ["O", 0.4459, 0.2209, 0.6285], ["O", 0.2648, 0.904, 0.6052], ["Ba", 0.4449, 0.8127, 0.8023], ["La", 0.9283, 0.6384, 0.5727], ["O", 0.4763, 0.9594, 0.4398], ["La", 0.0955, 0.9819, 0.5685], ["La", 0.7397, 0.7625, 0.9375], ["La", 0.3255, 0.0662, 0.6479], ["Ba", 0.2902, 0.0072, 0.4781], ["O", 0.2212, 0.2103, 0.4401], ["O", 0.1365, 0.6299, 0.5678], ["Ba", 0.2664, 0.4536, 0.5717], ["O", 0.05, 0.1711, 0.8793], ["Ba", 0.5679, 0.0739, 0.9005], ["O", 0.3732, 0.1994, 0.8856], ["Ba", 0.7228, 0.3682, 0.834], ["O", 0.2955, 0.8277, 0.6958], ["O", 0.1321, 0.979, 0.8123], ["O", 0.4449, 0.5699, 0.5944], ["O", 0.223, 0.0272, 0.9513], ["O", 0.6488, 0.2799, 0.768], ["La", 0.4153, 0.7898, 0.5779], ["La", 0.4153, 0.3688, 0.4871], ["O", 0.6339, 0.8079, 0.8905], ["O", 0.6557, 0.6272, 0.516], ["O", 0.9476, 0.8125, 0.8718], ["O", 0.2882, 0.776, 0.4483], ["Ba", 0.5252, 0.7502, 0.4703], ["O", 0.7173, 0.7898, 0.6823], ["O", 0.2547, 0.7061, 0.8682], ["O", 0.0738, 0.5601, 0.821], ["O", 0.8764, 0.3651, 0.9831], ["O", 0.7838, 0.4603, 0.7172], ["Ba", 0.3367, 0.4975, 0.8427], ["Ba", 0.8977, 0.8926, 0.4974], ["O", 0.9233, 0.9198, 0.666], ["Ba", 0.7575, 0.7577, 0.8259], ["O", 0.8395, 0.4611, 0.5461], ["O", 0.9318, 0.8568, 0.5795], ["O", 0.9458, 0.6709, 0.5061], ["Ba", 0.0068, 0.2293, 0.468], ["La", 0.6281, 0.5075, 0.5671], ["La", 0.8868, 0.2624, 0.9136], ["O", 0.1355, 0.8705, 0.5148], ["O", 0.7187, 0.0953, 0.6063], ["Ba", 0.2865, 0.6041, 0.7312], ["O", 0.0365, 0.2054, 0.9619], ["La", 0.7496, 0.5787, 0.6623], ["O", 0.5472, 0.2641, 0.9529], ["Ba", 0.5016, 0.1396, 0.5575], ["Ba", 0.9295, 0.0649, 0.8191], ["O", 0.7577, 0.1704, 0.8761], ["Ba", 0.058, 0.5929, 0.9043], ["La", 0.2868, 0.0901, 0.8377], ["O", 0.2407, 0.2796, 0.8067], ["O", 0.9062, 0.2891, 0.7981], ["La", 0.8371, 0.262, 0.7361], ["O", 0.7316, 0.5603, 0.795], ["O", 0.7537, 0.9753, 0.9556], ["O", 0.1109, 0.4106, 0.7309], ["O", 0.5318, 0.6014, 0.6919], ["O", 0.4095, 0.9348, 0.8627], ["O", 0.9547, 0.7654, 0.9585], ["O", 0.7225, 0.5372, 0.9574], ["La", 0.2302, 0.2525, 0.926], ["O", 0.33, 0.6255, 0.952], ["O", 0.6473, 0.4122, 0.6341], ["La", 0.2561, 0.2771, 0.7423], ["O", 0.3058, 0.5265, 0.5079], ["O", 0.6396, 0.9146, 0.768], ["O", 0.1286, 0.6329, 0.4206], ["O", 0.5548, 0.7113, 0.9642], ["O", 0.9881, 0.4683, 0.4491], ["O", 0.5345, 0.8649, 0.6237], ["La", 0.1541, 0.6731, 0.498], ["La", 0.6509, 0.1985, 0.6538], ["O", 0.237, 0.775, 0.7752], ["O", 0.5466, 0.5244, 0.4432], ["La", 0.4418, 0.4528, 0.6539], ["O", 0.724, 0.1047, 0.7113], ["O", 0.3843, 0.3715, 0.4151], ["O", 0.3381, 0.2149, 0.5186], ["O", 0.9059, 0.419, 0.8791], ["O", 0.448, 0.8988, 0.5298], ["O", 0.491, 0.5638, 0.8909], ["La", 0.1994, 0.9494, 0.7458], ["Ba", 0.0584, 0.4097, 0.6622], ["O", 0.3615, 0.0409, 0.7753], ["La", 0.4084, 0.765, 0.9046], ["La", 0.5062, 0.4881, 0.9454], ["La", 0.5893, 0.4854, 0.7498], ["O", 0.8803, 0.2497, 0.6642], ["O", 0.5555, 0.3467, 0.5344], ["La", 0.802, 0.5439, 0.4821], ["La", 0.1002, 0.7698, 0.825], ["Ba", 0.8697, 0.2441, 0.5753], ["O", 0.2513, 0.5257, 0.6552], ["Ba", 0.0144, 0.9662, 0.9234], ["O", 0.7414, 0.6739, 0.6033], ["O", 0.9919, 0.0103, 0.4435], ["O", 0.6339, 0.1307, 0.4194], ["O", 0.9628, 0.0677, 0.7402]]}, "structure_after_r2scan": {"lattice_angstrom": [[11.361, 0.0, 0.0], [0.0, 11.361, 0.0], [0.0, 0.0, 35.616]], "sites_fractional": [["Ge", 0.9541, 0.959, 0.3987], ["Ge", 0.2686, 0.2639, 0.3981], ["Ge", 0.0182, 0.5148, 0.4029], ["Ge", 0.2331, 0.7286, 0.4042], ["Ge", 0.5233, 0.0177, 0.3993], ["Ge", 0.7322, 0.2341, 0.4036], ["Ge", 0.4887, 0.4785, 0.4004], ["Ge", 0.7936, 0.793, 0.3999], ["Ge", 0.1261, 0.3776, 0.3597], ["Ge", 0.3794, 0.1238, 0.3585], ["Ge", 0.1235, 0.8737, 0.362], ["Ge", 0.3755, 0.6238, 0.3611], ["Ge", 0.6284, 0.3715, 0.3593], ["Ge", 0.8722, 0.1233, 0.3602], ["Ge", 0.6333, 0.876, 0.3594], ["Ge", 0.8772, 0.6276, 0.3616], ["Ge", 0.9995, 0.2498, 0.3208], ["Ge", 0.2489, 0.9984, 0.3208], ["Ge", 0.0024, 0.7488, 0.3202], ["Ge", 0.2511, 0.5017, 0.3199], ["Ge", 0.5016, 0.2505, 0.3193], ["Ge", 0.7504, 0.0025, 0.3187], ["Ge", 0.5012, 0.7507, 0.3211], ["Ge", 0.752, 0.5019, 0.3209], ["Ge", 0.125, 0.125, 0.2791], ["Ge", 0.375, 0.375, 0.2791], ["Ge", 0.125, 0.625, 0.2791], ["Ge", 0.375, 0.875, 0.2791], ["Ge", 0.625, 0.125, 0.2791], ["Ge", 0.875, 0.375, 0.2791], ["Ge", 0.625, 0.625, 0.2791], ["Ge", 0.875, 0.875, 0.2791], ["Ge", 0.0, 0.0, 0.2392], ["Ge", 0.25, 0.25, 0.2392], ["Ge", 0.0, 0.5, 0.2392], ["Ge", 0.25, 0.75, 0.2392], ["Ge", 0.5, 0.0, 0.2392], ["Ge", 0.75, 0.25, 0.2392], ["Ge", 0.5, 0.5, 0.2392], ["Ge", 0.75, 0.75, 0.2392], ["Ge", 0.125, 0.375, 0.1994], ["Ge", 0.375, 0.125, 0.1994], ["Ge", 0.125, 0.875, 0.1994], ["Ge", 0.375, 0.625, 0.1994], ["Ge", 0.625, 0.375, 0.1994], ["Ge", 0.875, 0.125, 0.1994], ["Ge", 0.625, 0.875, 0.1994], ["Ge", 0.875, 0.625, 0.1994], ["Ge", 0.0, 0.25, 0.1595], ["Ge", 0.25, 0.0, 0.1595], ["Ge", 0.0, 0.75, 0.1595], ["Ge", 0.25, 0.5, 0.1595], ["Ge", 0.5, 0.25, 0.1595], ["Ge", 0.75, 0.0, 0.1595], ["Ge", 0.5, 0.75, 0.1595], ["Ge", 0.75, 0.5, 0.1595], ["Ge", 0.125, 0.125, 0.1196], ["Ge", 0.375, 0.375, 0.1196], ["Ge", 0.125, 0.625, 0.1196], ["Ge", 0.375, 0.875, 0.1196], ["Ge", 0.625, 0.125, 0.1196], ["Ge", 0.875, 0.375, 0.1196], ["Ge", 0.625, 0.625, 0.1196], ["Ge", 0.875, 0.875, 0.1196], ["Ge", 0.0046, 0.9961, 0.0781], ["Ge", 0.2624, 0.2415, 0.0771], ["Ge", 0.0118, 0.496, 0.0783], ["Ge", 0.2513, 0.7517, 0.0803], ["Ge", 0.5018, 0.9999, 0.0795], ["Ge", 0.7512, 0.252, 0.0808], ["Ge", 0.5023, 0.498, 0.078], ["Ge", 0.7531, 0.7483, 0.0784], ["Ge", 0.14, 0.3617, 0.0351], ["Ge", 0.3947, 0.1262, 0.0341], ["Ge", 0.1395, 0.878, 0.0369], ["Ge", 0.3765, 0.6307, 0.0403], ["Ge", 0.6379, 0.3786, 0.0378], ["Ge", 0.8707, 0.1227, 0.0417], ["Ge", 0.6332, 0.8849, 0.0393], ["Ge", 0.8877, 0.6239, 0.0402], ["Ge", 0.9832, 0.2551, 0.0025], ["Ge", 0.2867, 0.9799, 0.9944], ["Ge", 0.0278, 0.7303, 0.0011], ["Ge", 0.2655, 0.5568, 0.9862], ["Ge", 0.5627, 0.2194, 0.9977], ["Ge", 0.7155, 0.0463, 0.9991], ["Ge", 0.4942, 0.7703, 0.0023], ["Ge", 0.7904, 0.484, 0.9977], ["La", 0.7474, 0.8727, 0.6223], ["La", 0.5011, 0.8158, 0.6919], ["O", 0.3903, 0.3779, 0.7198], ["O", 0.9552, 0.1042, 0.5311], ["Ba", 0.91, 0.5619, 0.7652], ["Ba", 0.1208, 0.7305, 0.6411], ["O", 0.4121, 0.5854, 0.7844], ["O", 0.3913, 0.8684, 0.9785], ["O", 0.7528, 0.7569, 0.4453], ["O", 0.7881, 0.2895, 0.4443], ["La", 0.9845, 0.0947, 0.6726], ["O", 0.0614, 0.1393, 0.6143], ["O", 0.8886, 0.7963, 0.7836], ["O", 0.485, 0.0471, 0.6929], ["O", 0.1846, 0.1223, 0.6993], ["La", 0.5353, 0.0876, 0.7526], ["La", 0.8053, 0.9012, 0.7285], ["O", 0.2564, 0.3994, 0.9872], ["O", 0.1168, 0.6091, 0.9825], ["La", 0.0409, 0.3534, 0.8378], ["O", 0.1536, 0.412, 0.8952], ["O", 0.9346, 0.5783, 0.6412], ["O", 0.4287, 0.2115, 0.6308], ["O", 0.2411, 0.9097, 0.6072], ["Ba", 0.3929, 0.8075, 0.8014], ["La", 0.9054, 0.6308, 0.5736], ["O", 0.4656, 0.9516, 0.4379], ["La", 0.073, 0.9805, 0.57], ["La", 0.7559, 0.7955, 0.9303], ["La", 0.3191, 0.0481, 0.6541], ["Ba", 0.2764, 0.9919, 0.4804], ["O", 0.2176, 0.2117, 0.4403], ["O", 0.121, 0.6352, 0.5689], ["Ba", 0.2481, 0.4542, 0.5756], ["O", 0.0415, 0.167, 0.8821], ["Ba", 0.547, 0.0759, 0.9001], ["O", 0.3535, 0.2101, 0.887], ["Ba", 0.7004, 0.3607, 0.8354], ["O", 0.2812, 0.8516, 0.6971], ["O", 0.1089, 0.9698, 0.8229], ["O", 0.4264, 0.5744, 0.5941], ["O", 0.237, 0.0277, 0.9511], ["O", 0.6233, 0.2799, 0.7684], ["La", 0.3966, 0.788, 0.5837], ["La", 0.3748, 0.3464, 0.4887], ["O", 0.6124, 0.8354, 0.892], ["O", 0.6467, 0.6185, 0.5156], ["O", 0.8973, 0.7928, 0.8817], ["O", 0.2817, 0.7637, 0.4484], ["Ba", 0.5182, 0.7473, 0.4736], ["O", 0.7035, 0.7803, 0.6833], ["O", 0.2613, 0.7165, 0.8629], ["O", 0.0352, 0.558, 0.8301], ["O", 0.8841, 0.3635, 0.9818], ["O", 0.7596, 0.4622, 0.72], ["Ba", 0.3201, 0.4968, 0.847], ["Ba", 0.8848, 0.8871, 0.5002], ["O", 0.9061, 0.9134, 0.6667], ["Ba", 0.7103, 0.7517, 0.8252], ["O", 0.8182, 0.4496, 0.5451], ["O", 0.9077, 0.8483, 0.5786], ["O", 0.9331, 0.6586, 0.5061], ["Ba", 0.9991, 0.2239, 0.4717], ["La", 0.6056, 0.5021, 0.5678], ["La", 0.8632, 0.2266, 0.9141], ["O", 0.114, 0.8688, 0.5143], ["O", 0.7002, 0.0891, 0.6092], ["Ba", 0.2587, 0.5977, 0.7301], ["O", 0.0269, 0.181, 0.9623], ["La", 0.7313, 0.5708, 0.6631], ["O", 0.5506, 0.2778, 0.9522], ["Ba", 0.4794, 0.1381, 0.562], ["Ba", 0.905, 0.0581, 0.8172], ["O", 0.7416, 0.1523, 0.8713], ["Ba", 0.9994, 0.5713, 0.9078], ["La", 0.266, 0.0952, 0.8381], ["O", 0.2177, 0.285, 0.8093], ["O", 0.8882, 0.2853, 0.799], ["La", 0.8113, 0.2677, 0.7374], ["O", 0.7059, 0.5525, 0.7972], ["O", 0.7585, 0.0052, 0.9532], ["O", 0.094, 0.4169, 0.7328], ["O", 0.5099, 0.5979, 0.694], ["O", 0.3948, 0.9445, 0.8631], ["O", 0.9631, 0.7869, 0.9608], ["O", 0.7522, 0.5472, 0.9546], ["La", 0.2122, 0.2563, 0.9268], ["O", 0.3452, 0.5959, 0.9467], ["O", 0.6223, 0.4099, 0.6352], ["La", 0.2355, 0.2754, 0.7442], ["O", 0.2591, 0.497, 0.5074], ["O", 0.5973, 0.8919, 0.7614], ["O", 0.1186, 0.628, 0.4171], ["O", 0.5666, 0.7113, 0.9633], ["O", 0.973, 0.4591, 0.445], ["O", 0.51, 0.8719, 0.63], ["La", 0.1375, 0.6676, 0.5016], ["La", 0.6286, 0.1899, 0.6568], ["O", 0.1827, 0.7658, 0.7732], ["O", 0.5447, 0.5245, 0.4424], ["La", 0.4227, 0.4498, 0.6558], ["O", 0.7173, 0.0929, 0.7187], ["O", 0.3796, 0.3687, 0.4133], ["O", 0.3113, 0.1865, 0.5188], ["O", 0.8769, 0.3911, 0.8832], ["O", 0.4289, 0.8747, 0.5298], ["O", 0.5105, 0.5694, 0.8865], ["La", 0.1655, 0.9529, 0.7456], ["Ba", 0.0425, 0.4022, 0.6636], ["O", 0.3275, 0.054, 0.7751], ["La", 0.4092, 0.775, 0.9023], ["La", 0.5405, 0.5039, 0.9406], ["La", 0.5619, 0.4851, 0.7518], ["O", 0.8548, 0.2503, 0.6689], ["O", 0.5062, 0.348, 0.5373], ["La", 0.7893, 0.5287, 0.4839], ["La", 0.07, 0.7626, 0.8268], ["Ba", 0.8628, 0.2327, 0.5807], ["O", 0.2305, 0.5278, 0.6549], ["Ba", 0.0463, 0.9592, 0.9179], ["O", 0.7195, 0.6673, 0.6036], ["O", 0.9848, 0.0076, 0.4435], ["O", 0.6229, 0.1278, 0.4158], ["O", 0.9671, 0.0394, 0.7424]]}, "definitions": "The barrier for holes is the channel's valence edge less the insulator's, and that for electrons is the insulator's conduction edge less the channel's. By our own rule, the glass's valence edge passes over one filled level for every 20 anions, which in oxides usually puts it 0.2 to 0.7 eV under the highest, and with nitrogen can put it further. Its conduction edge passes over up to as many empty levels that are spread over fewer than ten atoms.", "run_times": ["r²SCAN and HSE06 on the channel's crystal in our DFT code (8 atoms): 44 s on 16 vCPUs (Intel Xeon).", "melt, quench and vibrations of the glass with PET-MAD, 6 runs (92 atoms): 1,150 to 1,596 s each on 4 vCPUs (AMD EPYC).", "r²SCAN relaxation of the glass in our DFT code, 6 runs (92 atoms): 134 to 683 s each on 16 vCPUs (AMD EPYC, Intel Xeon).", "levels of the glass in our DFT code, once with HSE06 and twice with dielectric-dependent PBE0, 6 runs (92 atoms): 277 to 799 s each on 16 vCPUs (AMD EPYC, Intel Xeon).", "melt and quench of the insulator on the channel with PET-MAD, 10 runs (212 atoms): 581 to 972 s each on 16 vCPUs (AMD EPYC, Intel Xeon).", "r²SCAN relaxation of the stack in our DFT code, 10 runs (212 atoms): 430 to 1,170 s each on 16 vCPUs (AMD EPYC, Intel Xeon)."]}